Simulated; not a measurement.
{"formula": "Y2CoIr3", "space_group": "R-3m", "property": "electric field gradients and quadrupole couplings", "method": {"name": "r²SCAN", "program": "dft", "known_error": "These runs use the DFT code's usual PAW data, as the ground state did."}, "notes": ["The gradients are for atoms at rest. Vzz is the tensor's principal value of largest size. A coupling is the size of eQVzz/h, for the isotope's tabulated quadrupole moment Q (Stone, IAEA, INDC(NDS)-0833, 2021).", "Spin–orbit coupling is left out, which can move the gradients at and beside Ir. In our tests it moved some heavy elements' by next to nothing, and Bi's in Bi₂Se₃ by over half.", "The gradients are those of the magnetic state, whose order, uneven filling of the orbitals or slight distortion can give a site a gradient or an asymmetry that the structure's symmetry forbids. Where it makes a site's atoms differ, the largest is given. An NQR line leaves out the hyperfine field of that order, which would split it.", "The remaining notes are on the crystal's structure and ground state.", "r²SCAN can give a metal moments that are too large, or that the real one lacks, and can choose the wrong order."], "caution": "Some of these results are doubtful; see the notes after them.", "structure": {"cell": {"a": 5.405, "c": 12.28}, "sites": [["Y", "6c", 0, 0, 0.3733], ["Co", "3a", 0, 0, 0], ["Ir", "9d", 0.5, 0, 0.5]], "relaxed_in": "r²SCAN", "starting_structure": "a guess, made by putting other elements into another crystal's structure, and relaxing or resizing it with learned potentials"}, "values": {"sites": {"Y": {"Vzz_1e21_V_per_m2": 0.18, "asymmetry": 0.13}, "Co": {"Vzz_1e21_V_per_m2": -5.33, "asymmetry": 0.19, "isotope": "59Co", "quadrupole_coupling_size_MHz": 54.2, "highest_NQR_line_MHz": 11.6}, "Ir": {"Vzz_1e21_V_per_m2": -23.8, "asymmetry": 0.71, "Vzz_axis": "at 42° to its shortest bond (to Co)", "isotope": "191Ir", "quadrupole_coupling_size_MHz": 469, "highest_NQR_line_MHz": 253}}}, "ground_state": {"method": "r²SCAN", "program": "dft", "energy_above_hull_meV_per_atom": 0, "magnetic_order": "antiferromagnetic"}, "notes_on_the_results": {"notes": ["By Löwdin's projections in the DFT code, Ir's d orbitals hold 8.06 electrons, and dxy + dx²−y² − (dxz + dyz)/2 − dz² is +0.21, with z along the axis of Vzz. These counts move charge from anions to cations, so they compare only between sites with like neighbours, and to about 0.03 electron. A positive imbalance makes Vzz more positive, but uneven p orbitals, which aren't counted, often outweigh it.", "The gradient at Ir is less sure than the known error says.", "At Y and Co, a coarser mesh of k-points may change the gradient by up to a quarter, or by 0.04 × 10²¹ V/m² where it is small.", "The remaining notes are on the crystal's structure and ground state.", "In its magnetic order, a distortion strains the crystal by up to 0.3%, which is averaged out in the structure that is given."]}, "run_times": {"this_property": ["r²SCAN single point with electric field gradients (12 atoms, 960 k-points, spin-polarised): 2.3 min on 16 vCPUs (Intel Xeon).", "r²SCAN single point with electric field gradients on a coarser k-mesh as a check (12 atoms, 500 k-points, spin-polarised): 59 s on 16 vCPUs (Intel Xeon).", "r²SCAN single point (12 atoms, 512 k-points, spin-polarised): 55 s on 16 vCPUs (AMD EPYC).", "Together these used 68 vCPU-minutes."]}}